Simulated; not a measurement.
{"formula": "Na", "space_group": "Im-3m", "property": "the elastic constants, and the bulk, shear and Young's moduli, in a hybrid", "method": {"name": "small strains in a hybrid, starting from the crystal as relaxed in PBE0", "program": "dft", "run_in": "PBE0", "as_run": ["There are no reliable elastic constants in PBE0. The stiffness against some strain depends too strongly on the k-mesh. With 2,197 k-points on the coarse mesh in place of 1,331, some strain costs next to nothing, or lowers the energy."], "in_general": "The crystal is strained slightly along each independent direction, in the hybrid that relaxed it and its own magnetic order. Each cell's atoms are relaxed on a coarse k-mesh, and r²SCAN's change of stress on a fine one corrects for that, except in a magnetic or correlated insulator, or where a strain nearly closes r²SCAN's gap. The moduli are Hill's means at 0 K. The DFT code relaxes the crystal and each strained cell's atoms, and gives the stresses. Our own scripts combine them and fit the constants.", "caveats": ["Those differ slightly, which adds to the error of any difference between the runs, and can by itself fail a check."]}, "caution": "Some of these results are doubtful; see the notes after them.", "values": {"bulk_modulus_in_GPa": null, "shear_modulus_in_GPa": null, "Young's_modulus_in_GPa": null}, "structure": {"cell": {"a": 4.224}, "sites": [["Na", "2a", 0, 0, 0]], "relaxed_in": "PBE0", "starting_structure": "a measured one from the Crystallography Open Database"}, "notes_on_the_results": {"notes": ["There are no reliable elastic constants in PBE0. The stiffness against some strain depends too strongly on the k-mesh. With 2,197 k-points on the coarse mesh in place of 1,331, some strain costs next to nothing, or lowers the energy.", "A linear fit to the stresses all the same gives, in GPa, C₁₁ = 10.1, C₁₂ = 6.4, C₄₄ = 7.7 (atoms relaxed under strains of about 2%). Hill's mean of those gives a bulk modulus of 7.6 GPa and a shear modulus of 4.4 GPa. These numbers may be far off, and don't count as results."]}, "run_times": {"this_calculation": ["r²SCAN relaxation in a fixed cell for the elastic constants (1 atom, 22×22×22 k-mesh, 1 step): 4 s on 4 vCPUs (AMD EPYC).", "r²SCAN relaxation in a fixed cell for the elastic constants, 2 runs (1 atom, 22×22×22 k-mesh, 1 step): 4 to 7 s each on 16 vCPUs.", "PBE0 relaxation in a fixed cell for the elastic constants, 2 runs (1 atom, 11×11×11 k-mesh, 1 step): 12 to 23 s each on 16 vCPUs (AMD EPYC).", "r²SCAN single point for the elastic constants, 4 runs (1 atom): from 4 s (11×11×11 k-mesh) to 5 s (13×13×13 k-mesh) on 4 vCPUs (AMD EPYC), summing to 19 s.", "r²SCAN single point for the elastic constants, 2 runs (1 atom, 22×22×22 k-mesh): 8 to 9 s each on 4 vCPUs (AMD EPYC).", "PBE0 single point for the elastic constants, 2 runs (1 atom, 13×13×13 k-mesh): 33 to 38 s each on 16 vCPUs (Intel Xeon).", "Together these used 34 vCPU-minutes."]}}